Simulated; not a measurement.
{"formula": "CoNi2Pd6", "space_group": "Fmmm", "property": "magnetic moments under pressure", "method": {"name": "r²SCAN, from cells of slightly less and more volume with the shape and atoms relaxed, at 0 K", "program": "dft", "known_error": "In our tests of r²SCAN on three strongly magnetic metals, the net moment's fall with pressure was within 12% of the measured one in two of them, but three times too small in YFe₂, and in 29 crystals whose d ln m/d ln V was 1 or more, another meta-GGA found no magnetic order in half, and typically differed by a factor of two in the rest."}, "notes": ["The remaining notes are on the crystal's structure and ground state.", "r²SCAN puts the magnetic metals Cr, Fe and Co too low in energy beside many of their compounds, so one that has been made can seem unstable, most of all where that element is among its competing phases.", "r²SCAN can give a metal moments that are too large, or that the real one lacks, and can choose the wrong order."], "caution": "Some of these results are doubtful; see the notes after them.", "values": {"log_moment_slope_with_log_volume": 0.14, "hydrostatic_bulk_modulus_GPa": 182}, "structure": {"cell": {"a": 3.891, "b": 10.867, "c": 11.673}, "sites": [["Co", "4a", 0, 0, 0], ["Ni", "8i", 0, 0, 0.3346], ["Pd", "8h", 0, 0.3429, 0], ["Pd", "16m", 0, 0.1562, 0.1673]], "relaxed_in": "r²SCAN", "starting_structure": "a guess, made by putting other elements into another crystal's structure, and relaxing or resizing it with learned potentials"}, "ground_state": {"method": "r²SCAN", "program": "dft", "energy_above_hull_meV_per_atom": 4, "magnetic_order": "ferromagnetic"}, "notes_on_the_results": {"notes": ["With 2% less and more volume (steps of 0.02 in ln V), and the shape and atoms relaxed, in the same magnetic order, the pressure changes by +3.84 and −3.45 GPa, which is a bulk modulus of 182 GPa. Each 1% of volume changes a by 0.36%, b by 0.28% and c by 0.36%.", "The integral of the spin density's size, which is 0.77 μB per atom, changes by −0.30% when squeezed and by +0.24% when stretched, so d ln m/d ln V is 0.14. The net moment changes by −0.016 and +0.012 μB per formula unit.", "Its elastic constants didn't settle whether the structure is mechanically stable, and these results are for it with its symmetry kept."]}, "run_times": {"this_property": ["r²SCAN relaxation in a fixed cell, 6 runs (9 atoms, 900 k-points, spin-polarised): from 36 s (1 step) to 86 s (3 steps) on 16 vCPUs (Intel Xeon), summing to 6.2 min."]}}